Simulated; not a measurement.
{"material": "amorphous Si₂Ta₂O₉ on GaAs", "family": "amorphous insulators on silicon, germanium and other cubic channels", "design": {"channel": "GaAs", "host": "Si", "guest": "Ta", "share": 0.5, "nitrogen": 0}, "what": "one cell of amorphous Si₂Ta₂O₉", "formula": "Ta16O72Si16", "method": "Quenched from the melt with the learned potential PET-MAD, which also gave the vibrations, and relaxed with its cell in r²SCAN (our DFT code). The gap with vibrations is from one snapshot, so its difference from the gap at rest is noisy. A gap is at Γ. It passes over one filled level for every 20 anions, and up to as many empty ones that are spread over fewer than ten atoms. The optical permittivity is from r²SCAN in VASP.", "check_against_measurements": {"summary": "This method failed its check, against internal photoemission from one group on 12 channels and photoemission from seven groups on silicon. Between channels, a change in the insulator's conduction edge over the channel's valence edge was 0.68 eV off (root mean square), where 0.5 was allowed and predicting no change gives 0.70. A change of insulator was 0.69 eV off for electrons, against 0.64, and 0.87 for holes, against 0.92. Without silica, both were about twice as far off as predicting no change. Against internal photoemission, the conduction edges of insulators other than silica lay 0.5 eV too low on silicon, on average, and 0.5 eV too high on germanium. Barriers for holes were 0.7 eV too high on average, and Al₂O₃'s and HfO₂'s on silicon 0.9 to 2.3 eV too high. Nine of the alloy channels weren't compared, SiGe among them. The channel's gap, which the barrier for electrons subtracts, is unchecked, as are the density, the permittivity and the bonds.", "properties": {}}, "caveats": ["By our own rule, a cell is partly crystallised if its cations' strongest Bragg peak is over half a perfect crystal's. Glassy ones have 0.15 to 0.4 of it, and some lie between.", "The hybrid's gaps of these glasses can miss those of real films by about 2 eV either way. Silica's is 9.9 eV against a measured 8.9 (Afanas'ev and Stesmans, 2000)."], "quench_ps": 13.8, "partly_crystallised": false, "density_g_cm3": 4.654, "optical_permittivity_zz": 2.95, "gap_ev": {"r2scan": 4.39, "hse06": 5.497, "dielectric_dependent_pbe0": 7.126, "dielectric_dependent_pbe0_with_vibrations": 6.764}, "cations": {"Si": {"anions_around": 4.0, "median_bond_angstrom": 1.624}, "Ta": {"anions_around": 5.5, "median_bond_angstrom": 1.935}}, "largest_force_left_ev_angstrom": 0.045, "structure_from_learned_potential": {"lattice_angstrom": [[11.727, 0.0, 0.0], [0.0, 11.727, 0.0], [0.0, 0.0, 11.727]], "sites_fractional": [["O", 0.1274, 0.7604, 0.0421], ["Si", 0.8528, 0.1553, 0.3335], ["Ta", 0.35, 0.4772, 0.7973], ["Si", 0.9531, 0.4456, 0.0102], ["O", 0.9745, 0.8276, 0.9005], ["O", 0.891, 0.394, 0.5431], ["O", 0.1639, 0.1061, 0.4597], ["Si", 0.8176, 0.0073, 0.135], ["Si", 0.131, 0.0878, 0.7399], ["O", 0.2226, 0.3611, 0.1192], ["O", 0.2455, 0.5401, 0.6895], ["O", 0.6367, 0.4257, 0.4932], ["Si", 0.8082, 0.0754, 0.8753], ["Ta", 0.2287, 0.2646, 0.9925], ["O", 0.5067, 0.7898, 0.9344], ["O", 0.6938, 0.8761, 0.3345], ["O", 0.8871, 0.7748, 0.3594], ["O", 0.4798, 0.9987, 0.9832], ["Ta", 0.1393, 0.6556, 0.6437], ["O", 0.0225, 0.3345, 0.9595], ["Ta", 0.5643, 0.9377, 0.8559], ["Si", 0.7857, 0.7982, 0.2662], ["O", 0.4577, 0.6285, 0.7708], ["O", 0.3622, 0.4761, 0.313], ["O", 0.2519, 0.7153, 0.5463], ["O", 0.8714, 0.9922, 0.7871], ["O", 0.9964, 0.6625, 0.2066], ["O", 0.8412, 0.0432, 0.007], ["O", 0.9914, 0.9442, 0.4931], ["Si", 0.7782, 0.5431, 0.835], ["O", 0.8355, 0.8709, 0.1592], ["O", 0.8581, 0.6263, 0.506], ["Ta", 0.5197, 0.6343, 0.947], ["O", 0.5606, 0.6114, 0.1035], ["O", 0.8453, 0.4662, 0.9287], ["O", 0.261, 0.1162, 0.7008], ["O", 0.2018, 0.5901, 0.1579], ["Si", 0.3636, 0.031, 0.6564], ["O", 0.3043, 0.9063, 0.6362], ["O", 0.3331, 0.1845, 0.3399], ["O", 0.2992, 0.8956, 0.4082], ["O", 0.0383, 0.1054, 0.6389], ["Ta", 0.8488, 0.8264, 0.7967], ["O", 0.4475, 0.57, 0.5441], ["O", 0.4599, 0.7891, 0.5232], ["O", 0.8412, 0.66, 0.8072], ["Si", 0.0354, 0.0758, 0.5037], ["O", 0.7662, 0.4695, 0.7179], ["O", 0.3926, 0.5375, 0.9507], ["Si", 0.3276, 0.8273, 0.5244], ["O", 0.5682, 0.8289, 0.7243], ["O", 0.9183, 0.4084, 0.1375], ["Ta", 0.481, 0.4649, 0.4423], ["O", 0.2527, 0.3608, 0.8654], ["O", 0.8056, 0.8343, 0.6312], ["O", 0.343, 0.0027, 0.1993], ["O", 0.7045, 0.457, 0.1886], ["O", 0.739, 0.0934, 0.384], ["O", 0.4612, 0.0188, 0.7527], ["Si", 0.0882, 0.647, 0.103], ["O", 0.1242, 0.9641, 0.7952], ["O", 0.1824, 0.1156, 0.037], ["O", 0.0961, 0.1818, 0.8373], ["O", 0.6531, 0.5694, 0.8869], ["O", 0.1063, 0.5263, 0.3511], ["Ta", 0.2221, 0.4602, 0.2505], ["Ta", 0.9246, 0.8012, 0.5323], ["Ta", 0.9743, 0.6137, 0.3608], ["Ta", 0.2357, 0.2603, 0.4566], ["O", 0.0406, 0.5289, 0.6234], ["O", 0.1785, 0.7219, 0.7947], ["Si", 0.0126, 0.3941, 0.6116], ["O", 0.7181, 0.8527, 0.8801], ["O", 0.6634, 0.6315, 0.604], ["Si", 0.6601, 0.0078, 0.3094], ["O", 0.8622, 0.203, 0.8576], ["Si", 0.8237, 0.4071, 0.2376], ["O", 0.4528, 0.393, 0.7327], ["O", 0.3984, 0.0727, 0.5285], ["O", 0.8643, 0.4946, 0.3362], ["Si", 0.9837, 0.2642, 0.8435], ["O", 0.1211, 0.3249, 0.559], ["O", 0.0348, 0.5555, 0.0128], ["Ta", 0.528, 0.7002, 0.6431], ["O", 0.3711, 0.3465, 0.4904], ["O", 0.817, 0.2815, 0.2915], ["O", 0.5617, 0.5568, 0.3274], ["O", 0.1668, 0.3262, 0.3348], ["O", 0.8965, 0.0809, 0.2239], ["O", 0.671, 0.0648, 0.8578], ["Ta", 0.3739, 0.0353, 0.3635], ["O", 0.5291, 0.0246, 0.3389], ["O", 0.372, 0.2006, 0.0054], ["O", 0.948, 0.1568, 0.4328], ["Ta", 0.7649, 0.5008, 0.5607], ["Ta", 0.1356, 0.8359, 0.8954], ["Si", 0.6357, 0.5766, 0.214], ["O", 0.9839, 0.3484, 0.7378], ["O", 0.2649, 0.9149, 0.9651], ["O", 0.6859, 0.0334, 0.1751], ["O", 0.0073, 0.7685, 0.67], ["O", 0.0541, 0.7006, 0.4777], ["O", 0.7299, 0.6785, 0.2299], ["Ta", 0.3336, 0.0355, 0.0445]]}, "structure_after_r2scan": {"lattice_angstrom": [[11.605, -0.136, 0.054], [-0.136, 11.847, -0.002], [0.054, -0.002, 11.67]], "sites_fractional": [["O", 0.1314, 0.7573, 0.0391], ["Si", 0.8519, 0.1583, 0.3345], ["Ta", 0.3491, 0.4792, 0.7957], ["Si", 0.9506, 0.4446, 0.01], ["O", 0.9712, 0.8245, 0.9036], ["O", 0.8882, 0.3931, 0.5432], ["O", 0.1649, 0.1077, 0.4598], ["Si", 0.825, 0.0086, 0.1357], ["Si", 0.1299, 0.0873, 0.7412], ["O", 0.2218, 0.3595, 0.1138], ["O", 0.2439, 0.5405, 0.6892], ["O", 0.6344, 0.4274, 0.4922], ["Si", 0.8116, 0.0703, 0.8757], ["Ta", 0.222, 0.2627, 0.9876], ["O", 0.5002, 0.79, 0.9378], ["O", 0.6967, 0.8736, 0.3334], ["O", 0.8911, 0.7736, 0.3598], ["O", 0.4766, 0.999, 0.9879], ["Ta", 0.1408, 0.6555, 0.6429], ["O", 0.018, 0.3333, 0.9599], ["Ta", 0.5607, 0.9353, 0.8609], ["Si", 0.7917, 0.7993, 0.2656], ["O", 0.4557, 0.6316, 0.7706], ["O", 0.3648, 0.4752, 0.3079], ["O", 0.2571, 0.7139, 0.5458], ["O", 0.8716, 0.987, 0.786], ["O", 0.9999, 0.6608, 0.2054], ["O", 0.8509, 0.0419, 0.0063], ["O", 0.9913, 0.9461, 0.4943], ["Si", 0.7752, 0.541, 0.8361], ["O", 0.8469, 0.8752, 0.1619], ["O", 0.8602, 0.627, 0.5082], ["Ta", 0.5174, 0.6355, 0.9489], ["O", 0.5615, 0.6135, 0.1045], ["O", 0.8415, 0.4654, 0.9301], ["O", 0.2629, 0.1131, 0.7029], ["O", 0.2056, 0.5873, 0.1533], ["Si", 0.3653, 0.0287, 0.6588], ["O", 0.3047, 0.9043, 0.6386], ["O", 0.3405, 0.1871, 0.3453], ["O", 0.2972, 0.8968, 0.4107], ["O", 0.0379, 0.1081, 0.6405], ["Ta", 0.8451, 0.8229, 0.7991], ["O", 0.4459, 0.5745, 0.5428], ["O", 0.4648, 0.7942, 0.5224], ["O", 0.8406, 0.6577, 0.8075], ["Si", 0.0339, 0.0776, 0.5047], ["O", 0.7637, 0.4677, 0.7187], ["O", 0.3902, 0.5367, 0.9517], ["Si", 0.3309, 0.8287, 0.5249], ["O", 0.569, 0.8294, 0.7264], ["O", 0.9163, 0.4097, 0.1392], ["Ta", 0.4809, 0.4697, 0.4417], ["O", 0.2488, 0.3626, 0.8628], ["O", 0.8056, 0.8295, 0.6321], ["O", 0.3341, 0.0089, 0.2016], ["O", 0.7019, 0.4585, 0.1915], ["O", 0.7371, 0.0913, 0.3824], ["O", 0.4615, 0.0166, 0.7567], ["Si", 0.0919, 0.6437, 0.1004], ["O", 0.1183, 0.9644, 0.7948], ["O", 0.1751, 0.1162, 0.0406], ["O", 0.0977, 0.1836, 0.8385], ["O", 0.6491, 0.568, 0.8874], ["O", 0.1063, 0.5231, 0.3474], ["Ta", 0.2236, 0.4581, 0.2457], ["Ta", 0.9271, 0.8004, 0.5331], ["Ta", 0.9776, 0.6136, 0.3606], ["Ta", 0.2349, 0.2634, 0.4539], ["O", 0.0387, 0.5295, 0.6215], ["O", 0.1802, 0.723, 0.7933], ["Si", 0.0109, 0.3952, 0.6102], ["O", 0.7161, 0.8479, 0.886], ["O", 0.6638, 0.6305, 0.6069], ["Si", 0.6608, 0.0027, 0.3072], ["O", 0.8624, 0.1982, 0.8528], ["Si", 0.8206, 0.4083, 0.2409], ["O", 0.4528, 0.3979, 0.7306], ["O", 0.4038, 0.0696, 0.531], ["O", 0.8611, 0.496, 0.34], ["Si", 0.9837, 0.2639, 0.8421], ["O", 0.1185, 0.3274, 0.5556], ["O", 0.0357, 0.5534, 0.0098], ["Ta", 0.5292, 0.7024, 0.6418], ["O", 0.3696, 0.3514, 0.4916], ["O", 0.8141, 0.2832, 0.295], ["O", 0.564, 0.5652, 0.3294], ["O", 0.1668, 0.3234, 0.3298], ["O", 0.8999, 0.0889, 0.2233], ["O", 0.6728, 0.0586, 0.8634], ["Ta", 0.3729, 0.0369, 0.3658], ["O", 0.5276, 0.0166, 0.3345], ["O", 0.3664, 0.1992, 0.9953], ["O", 0.9468, 0.1576, 0.435], ["Ta", 0.7646, 0.5011, 0.5611], ["Ta", 0.1335, 0.8354, 0.8936], ["Si", 0.6383, 0.5797, 0.2136], ["O", 0.9862, 0.3492, 0.7381], ["O", 0.2607, 0.9203, 0.9625], ["O", 0.6901, 0.0278, 0.1725], ["O", 0.0101, 0.7677, 0.6691], ["O", 0.0588, 0.7014, 0.4754], ["O", 0.737, 0.68, 0.2249], ["Ta", 0.3281, 0.0395, 0.0458]]}, "run_times": ["r²SCAN and HSE06 on the channel's crystal in our DFT code (8 atoms): 46 s on 16 vCPUs (Intel Xeon).", "melt, quench and vibrations of the glass with PET-MAD, 6 runs (104 atoms): 1,718 to 2,191 s each on 4 vCPUs (AMD EPYC).", "r²SCAN relaxation of the glass in our DFT code, 6 runs (104 atoms): 182 to 539 s each on 16 vCPUs (AMD EPYC, Intel Xeon).", "levels of the glass in our DFT code, once with HSE06 and twice with dielectric-dependent PBE0, 6 runs (104 atoms): 229 to 577 s each on 16 vCPUs (AMD EPYC, Intel Xeon).", "melt and quench of the insulator on the channel with PET-MAD, 10 runs (230 atoms): 850 to 1,255 s each on 16 vCPUs (AMD EPYC, Intel Xeon).", "r²SCAN relaxation of the stack in our DFT code, 10 runs (230 atoms): 237 to 478 s each on 16 vCPUs (AMD EPYC, Intel Xeon)."]}